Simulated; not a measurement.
{"formula": "CoBO3", "space_group": "R-3c", "property": "point defect", "of": {"defect": "interstitial B"}, "method": {"name": "HSE06 supercell at one k-point, with the atoms held where r²SCAN left them after a search in PBEsol, and corrected for its size", "program": "VASP 6.6.1, with our DFT code for the band gap and the permittivities, and pydefect 0.10.1 for the correction"}, "notes": ["Charges from +3 to +1 were calculated, in a supercell of 110 atoms whose images lie 9.5 Å apart. There, at one mean-value k-point, away from Γ, VASP relaxed nine defect structures with PBEsol, and then, with r²SCAN, the best at each charge that the defect held. A relaxation stops, often at its first step in the second functional, once it is predicted to gain under 4 meV more in the first or 8 meV in the second, and that gain is counted. One that runs out of steps may have up to 50 meV left. The size correction (after Kumagai and Oba) uses a static permittivity of 8.8.", "Each charge's spin was chosen at a k-point that splits degenerate levels, and in PBEsol unless another came close there, so a higher one may be the true one. Only its likeliest places were calculated, so a lower one may have been missed. Only the nearest neighbours are listed, so longer bonds may be left out. The host's Co may turn high-spin beside a defect, which wasn't sought, so lower states may have been missed.", "HSE06 may make the gap of a non-magnetic compound of Co far too wide, as it does pyrite's by over 1 eV, so levels may lie nearer one edge or both than is given.", "The remaining notes are on the crystal's structure and ground state.", "The gap in r²SCAN is typically 20 to 30% too narrow, by our tests."], "caution": "Some of these results are doubtful; see the notes after them.", "structure": {"cell": {"a": 4.448, "c": 13.652}, "sites": [["Co", "6b", 0, 0, 0], ["B", "6a", 0, 0, 0.25], ["O", "18e", 0.3086, 0, 0.25]], "relaxed_in": "r²SCAN", "starting_structure": "a calculated one from the Open Quantum Materials Database"}, "values": {"host_band_gap_eV": 3.27, "stable_charges": null, "transition_levels": [{"charges": "+2/+1", "above_valence_band_eV": null, "below_conduction_band_eV": null}, {"charges": "+1/0", "above_valence_band_eV": null, "below_conduction_band_eV": null}]}, "ground_state": {"method": "r²SCAN", "program": "our DFT code", "energy_above_hull_meV_per_atom": 42, "magnetic_order": "none"}, "notes_on_the_results": {"notes": ["VASP then ran HSE06 on three of the defect's structures and on the perfect cell, with the atoms held. Those are the states that were stable in r²SCAN or might become so, and the hybrid hasn't tested any other charge. The valence-band top is the perfect cell's highest level, moved by r²SCAN's step from its k-point to the true top, and the gap of 3.3 eV is HSE06's by our DFT code.", "The study in r²SCAN has these doubts. At a charge of 0 no state was found that holds the electron tightly, but it may well trap itself on Co, so that charge's energy and levels aren't settled. A separate search, for the crystal's doping limits, found this defect lower, with a formation energy at the valence-band top of 2.32 eV at a charge of +3 and 2.10 eV at +2. So which charges are stable isn't settled, nor is any level or energy that this undercuts. The hybrid ran only on its structures, so a level beside a charge of +3, +2, +1 and 0 isn't settled here either.", "As the Fermi level rises through the gap, the defect's charge seems to go from +2 to +1, then 0. (+2/+1) isn't settled, and came out 1.23 eV above the valence-band top and 2.04 eV below the conduction-band bottom. (+1/0) isn't settled: at a charge of 0, a further electron may well be held like the one before it, but this method can't show by how much. It isn't known whether the defect can turn negative.", "Counting from the valence-band top, the study from r²SCAN's energies, in the same gap, has (+2/+1) at 0.78 eV; (+1/0) not settled. Not all of that study's levels are settled.", "At a charge of +2, with three unpaired electrons and 89% of the atoms' spin on one Co, it has 4 O at 1.44 to 1.55 Å. At a charge of +1, with two unpaired electrons and 85% of the atoms' spin on one Co, it has 3 O at 1.45 Å, and one Co atom has moved 0.9 Å away from it."], "on_the_method": {"known_error": "This sort of defect wasn't checked systematically, but donors' levels deeper than 0.1 eV were 0.3 eV from measured ones on average, and anion vacancies' 0.5 eV."}}, "run_times": {"this_property": ["Our DFT code, r²SCAN single point (10 atoms, 100 k-points): 5 s on 4 vCPUs (Intel Xeon).", "Our DFT code, HSE06 single point with band energies (10 atoms, 200 k-points, bands at 2 k-points): 50 s on 16 vCPUs (Intel Xeon).", "Our DFT code, r²SCAN single point with band energies (10 atoms, 245 k-points, bands at 4 k-points): 5 s on 4 vCPUs (Intel Xeon).", "Our DFT code, r²SCAN DFPT Γ-point phonons, permittivity and Born charges with their ground state (10 atoms, 320 k-points, further k-points of its own for the field's response): 26 s on 16 vCPUs (Intel Xeon).", "pydefect, finite-size charge corrections, 16 runs: 2 to 4 s each on 4 vCPUs, summing to 40 s.", "Its runs, timed or not, include those on the perfect crystal, and the semilocal search for the defect's structures."]}}